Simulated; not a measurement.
{"formula": "BaYCuSe3", "space_group": "Cmcm", "property": "point defect", "of": {"defect": "Y on Ba's site"}, "method": {"name": "r²SCAN+rVV10 supercell at one k-point, searched from several starting structures in PBEsol, corrected for its size, and set against HSE06's band edges", "program": "VASP 6.6.1, with our DFT code for the band edges and the permittivity, and pydefect 0.10.1 for the correction"}, "notes": ["Charges from +1 to −1 were calculated, in a supercell of 60 atoms whose images lie 10.6 Å apart. There, at one mean-value k-point, away from Γ, VASP relaxed ten defect structures with PBEsol, and then, with r²SCAN+rVV10, the best at each charge that the defect held. A relaxation stops, often at its first step in the second functional, once it is predicted to gain under 4 meV more in the first or 8 meV in the second, and that gain is counted. One that runs out of steps may have up to 50 meV left. The size correction (after Kumagai and Oba) uses a static permittivity of 12.4 to 15.9 by axis.", "Only the nearest neighbours are listed, so longer bonds may be left out.", "The remaining notes are on the crystal's structure and ground state.", "r²SCAN+rVV10 puts Cu's and Ag's filled d levels too high, so such a compound's gap is typically 0.6 to 1.1 eV too narrow, and can close."], "caution": "Some of these results are doubtful; see the notes after them.", "values": {"host_band_gap_eV": 1.78, "stable_charges": [1, 0], "further_charges_may_be_stable": true, "transition_levels": [{"charges": "+1/0", "above_valence_band_eV": 1.74, "below_conduction_band_eV": 0.04, "kind": "shallow donor"}], "formation_energy_with_fermi_level_at_valence_band_top_eV": {"+1": -0.14, "0": 1.6}, "formation_energy_with_fermi_level_in_mid_gap_eV": 0.75, "growth_for_these_energies": {"favours_the_defect": "most", "chemical_potentials_from_elements_at_0_K_eV": {"Y": -4.39, "Ba": -4.58}, "in_equilibrium_with": ["elemental Cu", "solid Y₂Se₃ from the Materials Project"]}, "opposite_growth": {"chemical_potentials_from_elements_at_0_K_eV": {"Y": -5.41, "Ba": -4.33}, "in_equilibrium_with": ["solid BaSe from the Materials Project", "solid BaCuSe₂ (structure by analogy)"], "adds_to_formation_energy_eV": 1.27}}, "structure": {"cell": {"a": 4.148, "b": 13.908, "c": 10.591}, "sites": [["Ba", "4c", 0, 0.2538, 0.25], ["Y", "4a", 0, 0, 0], ["Cu", "4c", 0, 0.533, 0.25], ["Se", "4c", 0, 0.9321, 0.25], ["Se", "8f", 0, 0.3648, 0.5616]], "relaxed_in": "r²SCAN+rVV10", "starting_structure": "a calculated one from the Materials Project"}, "ground_state": {"method": "r²SCAN+rVV10", "program": "our DFT code", "energy_above_hull_meV_per_atom": 0, "magnetic_order": "none"}, "notes_on_the_results": {"notes": ["Aligned by the mean electrostatic potential, HSE06's valence-band top lies 0.50 eV below r²SCAN+rVV10's, and its conduction-band bottom 0.09 eV above r²SCAN+rVV10's, whose gap is 1.19 eV with the supercell's settings. Unless it is said below, a deep level stays put while those edges move, so its depth changes by that edge's shift.", "The level (+1/0) is shallow: no deeper state of its electron was found by a search that began in PBEsol, and a hydrogen-like model with a calculated band mass of 0.57 free-electron masses binds it by roughly 0.038 eV.", "At a charge of +1, it has 8 Se at 3.01 to 3.73 Å and 3 Cu at 3.47 to 4.06 Å, where Ba had 8 Se at 3.23 to 3.64 Å and 3 Cu at 3.71 to 3.88 Å.", "At a charge of −1 the extra electrons spread widely from each of the search's usual starting structures that settled in PBEsol, whose conduction band lies too low. So four distorted starting structures were relaxed again at a k-point where that band lies 0.48 eV higher. None gave a settled structure with those electrons localised in the gap. A DX centre isn't ruled out.", "With the Fermi level less than 0.14 eV above the valence-band top its energy is below zero, so it would form until it had pushed the Fermi level back."], "on_the_method": {"known_error": "This sort of defect wasn't checked systematically, but donors' levels deeper than 0.1 eV were 0.4 eV from measured ones on average, and anion vacancies' 0.6 eV; formation energies were 0.5 eV off for Schottky and Frenkel pairs, nearly all in halides, and a like calculation of neutral oxygen vacancies was 0.8 eV off."}}, "run_times": {"this_property": ["Our DFT code, r²SCAN single point, 2 runs (12 atoms): 16 s (144 k-points) and 19 s (48 k-points) on 4 vCPUs (AMD EPYC).", "Our DFT code, r²SCAN single point with band energies, 2 runs (12 atoms, 48 k-points): 17 s (bands at 8 k-points) and 29 s (bands at 52 k-points) on 4 vCPUs (AMD EPYC).", "Our DFT code, HSE06 single point with band energies (12 atoms, 81 k-points, bands at 2 k-points): 4.0 min on 16 vCPUs (AMD EPYC).", "Our DFT code, r²SCAN single point with band energies (12 atoms, 96 k-points, bands at 4 k-points): 18 s on 4 vCPUs (AMD EPYC).", "Our DFT code, r²SCAN DFPT Γ-point phonons, permittivity and Born charges with their ground state (12 atoms, 96 k-points, further k-points of its own for the field's response): 79 s on 16 vCPUs (AMD EPYC).", "pydefect, finite-size charge corrections, 9 runs: 2 to 3 s each on 4 vCPUs (AMD EPYC), summing to 22 s.", "Its runs, timed or not, include those on the perfect crystal, and any on an element, but not those behind its hull of competing phases."]}}